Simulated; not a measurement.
{"formula": "CaGeSiO5", "space_group": "C2/c", "property": "orbital make-up of the electronic states", "method": {"name": "r²SCAN, with Löwdin's projections of the states", "program": "our DFT code", "known_error": "In our tests on 61 crystals, our DFT code and VASP agreed within 0.05 eV on a centre and 1 point on a share nine times in ten, but another choice of orbitals often changes a share by 10 to 60% of itself, and typically moves a centre by 0.1 eV, or by 0.3 for an early metal's d and 0.7 for a metal's p."}, "notes": ["Our DFT code projects the states on free atoms' orbitals, made orthogonal by Löwdin's method, and our own script averages over energy, so counts and shares are approximate.", "A shell's centre is the mean energy of the middle 80% of its filled states, over all its element's atoms, and its marks are the means around their 10% and 90% points. Its count includes its share of the bonds, so a formally empty shell has one too.", "What a shell has below the lowest energy that is counted, as in the 2s bands of N, O and F, is left out, so its count can be short.", "Energies are from the valence-band top, and states are counted down to −12 eV, or −17 for Ge 4s. A shell may have gaps between its marks, so its centre is a mean and needn't be a level. Weight in a distant band can pull a mark far out, and the centre too.", "The shares of the highest filled and the lowest empty state are means over any states that are degenerate with them. Those within 0.3 eV can differ, since a flatter band nearby can outweigh that state.", "The empty d shell of Ca is projected on for the shares, and not for the counts.", "The d shell of Ca is wide enough to take in part of the neighbours' states, so its weight in the filled states can be too high.", "The remaining notes are on the crystal's structure and ground state.", "The gap in r²SCAN is typically 20 to 30% too narrow, by our tests."], "caution": "Some of these results are doubtful; see the notes after them.", "structure": {"cell": {"a": 6.483, "b": 8.606, "c": 6.767, "beta": 113.52}, "sites": [["Ca", "4e", 0, 0.3326, 0.25], ["Ge", "4a", 0, 0, 0], ["Si", "4e", 0, 0.6843, 0.25], ["O", "4e", 0, 0.0714, 0.25], ["O", "8f", 0.1014, 0.2063, 0.6121], ["O", "8f", 0.1887, 0.433, 0.9148]], "relaxed_in": "r²SCAN", "starting_structure": "a calculated one from the Open Quantum Materials Database"}, "values": {"filled_shells": {"Ge 4s": {"electrons_per_atom": 0.6, "centre_eV": -8.21, "lower_mark_eV": -9.3, "upper_mark_eV": -4.8}, "Ge 4p": {"electrons_per_atom": 1.0, "centre_eV": -5.16, "lower_mark_eV": -7.1, "upper_mark_eV": -2.7}, "Si 3p": {"electrons_per_atom": 0.9, "centre_eV": -4.37, "lower_mark_eV": -6.2, "upper_mark_eV": -2.3}, "O 2p": {"electrons_per_atom": 5.1, "centre_eV": -2.63, "lower_mark_eV": -6.1, "upper_mark_eV": -0.7}}, "shares_within_0.3_eV_of_the_valence_band_top_percent": {"O 2p": 97, "Ca 3d": 1, "the rest": 2}, "shares_within_0.3_eV_of_the_conduction_band_bottom_percent": {"Ge 4s": 33, "O 2p": 15, "Si 3p": 2, "Ca 3d": 1, "the rest": 48}, "shares_of_the_highest_filled_state_percent": {"O 2p": 97, "Ca 3d": 1, "the rest": 1}, "shares_of_the_lowest_empty_state_percent": {"Ge 4s": 32, "O 2p": 12, "Si 3p": 1, "Ca 3d": 1, "the rest": 53}}, "ground_state": {"method": "r²SCAN", "program": "our DFT code", "energy_above_hull_meV_per_atom": 0, "magnetic_order": "none"}, "notes_on_the_results": {"notes": ["The rest of the states lies in shells that aren't named, such as most elements' outer s, or in no orbital, as between the atoms. At the conduction-band bottom it is so large that the named shells are a poor description. Most metals' empty p shells aren't projected on, so their neighbours' counts and shares take in part of that weight."]}, "run_times": {"this_property": ["Our DFT code, r²SCAN single point with density of states, 2 runs (16 atoms, 100 k-points, 1,296-point k-mesh for the density of states): 24 to 25 s each on 16 vCPUs (AMD EPYC).", "Of these, the runs added for the analysis of the shells (methods run: r²SCAN) used 6.7 vCPU-minutes.", "Of these, the runs added for the analysis of the band edges (methods run: r²SCAN) used 6.4 vCPU-minutes.", "A calculation may also rest on runs that weren't added for it."]}}